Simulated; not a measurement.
{"formula": "NbRh3", "space_group": "Pm-3m", "property": "the elastic constants, and the bulk, shear and Young's moduli", "method": {"name": "small strains, starting from the crystal as relaxed in rev-vdW-DF2", "program": "VASP 6.6.1", "run_in": "rev-vdW-DF2", "as_run": ["VASP strained the relaxed crystal, in rev-vdW-DF2."], "in_general": "The cell is strained slightly along each independent direction, its atoms are relaxed, and the elastic constants are read from the stresses, in the ground state's own method and magnetic order. The moduli are Hill's means for a dense polycrystal at 0 K. They say how a perfect crystal gives at first, and nothing of when it yields or breaks. Our DFT code, VASP or ABINIT gives the forces and stresses, and our own scripts fit the constants to them. Outside our DFT code they also relax the atoms, and they correct VASP's stress for its cutoff."}, "notes": ["VASP strained the relaxed crystal, in rev-vdW-DF2."], "structure": {"cell": {"a": 3.872}, "sites": [["Nb", "1a", 0, 0, 0], ["Rh", "3c", 0, 0.5, 0.5]], "relaxed_in": "rev-vdW-DF2", "starting_structure": "a measured one from the Crystallography Open Database"}, "values": {"bulk_modulus_in_GPa": 266, "shear_modulus_in_GPa": 155, "Young's_modulus_in_GPa": 390}, "notes_on_the_results": {"notes": ["Elastic constants in GPa (atoms relaxed under strains of about 2%): C₁₁ = 421, C₁₂ = 189, C₄₄ = 189.", "A polycrystal, by Hill's mean: bulk modulus 266 GPa, shear modulus 155 GPa, Young's modulus 390 GPa, Poisson's ratio 0.26."]}, "run_times": {"this_calculation": ["The learned potential PET-OMat, finite-difference Hessian to precondition DFT's relaxation, 2 runs (4 atoms): 1 s each on 4 vCPUs (AMD EPYC).", "VASP, rev-vdW-DF2 relaxation in a fixed cell for the elastic constants, 2 runs (4 atoms, 19×19×19 k-mesh, 1 step): 5.5 to 6.0 min each on 16 vCPUs (AMD EPYC).", "Together these used 3.1 vCPU-hours."]}}